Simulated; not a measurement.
{"formula": "GeSiO4", "space_group": "P3_121", "property": "lattice thermal conductivity", "of": {"temperature_K": 300}, "method": {"name": "the phonons' Boltzmann equation with three-phonon, four-phonon and isotope scattering, and wave-like tunnelling between branches, on forces from r²SCAN", "program": "The DFT code, phono3py 4.13 and FourPhonon 1.3, with our own scripts for the force constants", "known_error": "In our test of r²SCAN near 300 K on 44 crystals that are bonded in three dimensions, it lay typically 13% above single crystals' measured values and 50% above polycrystals', and one in ten was off by a factor of 2."}, "notes": ["The conductivity is the ordered model's. Scattering by disorder is left out, so the disordered alloy's may be several times lower, above all where it mixes unlike masses.", "The conductivity is a mean over directions, for the perfect lattice as it is at 0 K, whether or not that survives to this temperature.", "The force constants were fitted to the forces in 78 randomly displaced supercells, with Born charges found by perturbation theory with r²SCAN.", "The strongest bonds set the cubic forces' share, which says little of a loosely held atom.", "The carriers' medians are weighted by the heat that each mode carries, and that of the free path needn't be the product of the other two. These medians follow whichever modes still carry the heat, so more scattering can raise them.", "The carriers' speed along a direction is only its part that way, and the figures that name no direction are of the mean.", "Branches are counted from the lowest at each wavevector.", "The phonons' mesh has 405 wavevectors, and a listed mode's share of the heat is that of all its equivalent wavevectors together. The modes nearest Γ also stand for the longer waves that the mesh misses, so their shares, and those of the lowest frequencies, depend on the mesh. The four-phonon rates are sampled at random, so the lifetime and share of a mode that is scattered mostly that way can be far off.", "Tunnelling between branches is in the conductivity, and is left out of the shares of the heat and of the medians. Tunnelling isn't calculated again for any figure in grains, with one isotope or without four-phonon scattering.", "The grains' walls are taken to scatter every phonon.", "Wavevectors q are in the reciprocal axes of the conventional cell.", "The remaining notes are on the crystal's structure and ground state.", "The gap in r²SCAN is typically 20 to 30% too narrow, by our tests."], "values": {"conductivity_W_per_m_K": 5.9, "conductivity_by_axis_W_per_m_K": {"a": 4.4, "b": 4.4, "c": 9.1}, "isotopically_pure_conductivity_W_per_m_K": 6.0, "conductivity_in_100_nm_grains_W_per_m_K": 3.9, "lattice_thermal_diffusivity_mm2_per_s": 2.9, "isochoric_heat_capacity_MJ_per_m3_K": 2.05, "heat_carriers": {"median_free_path_nm": 43, "median_speed_km_per_s": 3.1, "median_lifetime_ps": 13, "percent_of_heat_capacity_that_carries_half_the_heat": 0.85}, "heat_carriers_along_the_best_direction": {"median_speed_km_per_s": 2.7, "median_lifetime_ps": 13, "percent_of_heat_capacity_that_carries_half_the_heat": 0.56}, "heat_carriers_along_the_worst_direction": {"median_speed_km_per_s": 2.1, "median_lifetime_ps": 14, "percent_of_heat_capacity_that_carries_half_the_heat": 0.42}, "frequency_below_which_heat_is_carried_cm-1": {"50%": 56, "90%": 160}, "percent_of_heat_by_frequency_cm-1": {"0 to 25": 8, "25 to 50": 33, "50 to 75": 24, "75 to 100": 13, "100 to 125": 5, "125 to 150": 4, "150 to 175": 4, "175 to 200": 2, "200 to 225": 2, "over 225": 4}, "percent_of_heat_by_branch": {"1": 17, "2": 29, "3": 21, "4": 7, "5": 8, "6": 2, "7 to 54": 16}, "modes_that_carry_the_most_heat": [{"branch": 2, "at": "q = (1/9, 0, 0)", "equivalent_wavevectors": 6, "frequency_cm-1": 31, "speed_km_per_s": 3.9, "lifetime_ps": 41, "percent_of_heat": 5.9}, {"branch": 3, "at": "q = (0, 0, 1/5)", "equivalent_wavevectors": 2, "frequency_cm-1": 34, "speed_km_per_s": 5.5, "lifetime_ps": 74, "percent_of_heat": 4.8}, {"branch": 2, "at": "q = (1/9, 0, 1/5)", "equivalent_wavevectors": 6, "frequency_cm-1": 35, "speed_km_per_s": 3.6, "lifetime_ps": 42, "percent_of_heat": 4.1}, {"branch": 3, "at": "q = (1/9, 0, 1/5)", "equivalent_wavevectors": 6, "frequency_cm-1": 57, "speed_km_per_s": 5.3, "lifetime_ps": 19, "percent_of_heat": 4.0}, {"branch": 2, "at": "q = (0, 0, 1/5)", "equivalent_wavevectors": 2, "frequency_cm-1": 23, "speed_km_per_s": 4.1, "lifetime_ps": 100, "percent_of_heat": 3.7}, {"branch": 2, "at": "q = (0, 1/9, 1/5)", "equivalent_wavevectors": 6, "frequency_cm-1": 35, "speed_km_per_s": 3.3, "lifetime_ps": 42, "percent_of_heat": 3.4}, {"branch": 3, "at": "q = (1/9, 0, 0)", "equivalent_wavevectors": 6, "frequency_cm-1": 39, "speed_km_per_s": 4.5, "lifetime_ps": 17, "percent_of_heat": 3.2}, {"branch": 1, "at": "q = (1/9, 0, 0)", "equivalent_wavevectors": 6, "frequency_cm-1": 24, "speed_km_per_s": 2.6, "lifetime_ps": 45, "percent_of_heat": 3.0}], "heat_capacity_weighted_anharmonic_linewidth_percent_of_frequency": 1.7, "cubic_forces_at_classical_thermal_displacements_percent_of_harmonic": 14, "four_phonon_percent_of_heat_carrying_phonons_scattering": 25, "tunnelling_percent_of_conductivity": 6}, "structure": {"cell": {"a": 4.95, "c": 11.063}, "sites": [["Ge", "3a", 0.4577, 0, "1/3"], ["Si", "3b", 0.4588, 0, "5/6"], ["O", "6c", 0.1063, 0.7015, 0.2791], ["O", "6c", 0.1254, 0.7195, 0.7867]], "relaxed_in": "r²SCAN", "starting_structure": "an ordered model of a disordered alloy, made by putting other elements into a structure from the Materials Project or the Crystallography Open Database and relaxing it with the learned potential PET-OMat"}, "ground_state": {"method": "r²SCAN", "program": "dft", "energy_above_hull_meV_per_atom": 41, "magnetic_order": "none"}, "notes_on_the_results": {"notes": ["The conductivity would be 37% higher without four-phonon scattering, and unchanged in the relaxation-time approximation.", "Our own correction for the longest sound waves, which phono3py's mesh samples poorly, gives 14% of the conductivity.", "A separate calculation of its harmonic spectrum, by frozen waves, found no imaginary mode at its own wavevectors."]}, "run_times": {"this_property": ["Drawing of randomly displaced supercells: 2 s on 4 vCPUs (AMD EPYC).", "r²SCAN single point, 42 runs: from 8 s (54 atoms, 3 k-points) to 17 s (90 atoms, 2 k-points) on 4 vCPUs (AMD EPYC), summing to 9.2 min.", "r²SCAN single point, 40 runs: from 6 s (72 atoms, 4 k-points) to 20 s (90 atoms, 2×2×2 k-mesh) on 16 vCPUs (AMD EPYC), summing to 6.6 min.", "r²SCAN DFPT permittivity and Born charges with their ground state (18 atoms, 50 k-points, 50-point k-mesh for the density and further k-points of its own for the field's response): 11 s on 16 vCPUs (AMD EPYC).", "phono3py and FourPhonon, phonon Boltzmann transport with three-phonon scattering and randomly sampled four-phonon processes, after a fit of force constants to given forces (18 atoms, 405 three-phonon q-points): 3.3 min on 16 vCPUs (AMD EPYC).", "Together these used 3.3 vCPU-hours."]}}